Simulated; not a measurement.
{"formula": "CaNi4Ge2", "space_group": "P4_2/mnm", "property": "plasma frequency and Fermi velocity", "method": {"name": "r²SCAN", "program": "The DFT code and BoltzTraP2 26.3.1", "known_error": "In our tests on 28 metals, its plasma frequencies missed the measured ones by 13% in the median and were mostly too high, most of all in the magnets Fe and FeSn, at 1.7 and 2.6 times the measured."}, "notes": ["BoltzTraP2 interpolated the bands from 1755 irreducible k-points. The sums over the Fermi surface are at 300 K, without spin–orbit coupling. The plasma frequency is Drude's, unscreened. All electrons are taken to have one mean free path λ, which isn't calculated. Correlations that make electrons heavier are left out."], "caution": "The crystal's structure or ground state is in some doubt; see the notes after the results.", "structure": {"cell": {"a": 7.262, "c": 3.702}, "sites": [["Ca", "2a", 0, 0, 0], ["Ni", "8i", 0.1546, 0.5835, 0], ["Ge", "4f", 0.2764, 0.2764, 0]], "relaxed_in": "r²SCAN", "starting_structure": "a calculated one from the Alexandria database"}, "values": {"plasma_frequency_eV": 3.48, "rms_fermi_velocity_1e5_m_per_s": 3.35, "resistivity_times_mean_free_path_1e-16_ohm_m2": 15.4, "lowest_plasma_frequency_eV": 2.67, "highest_plasma_frequency_eV": 4.69, "resistivity_times_mean_free_path_along_best_axis_1e-16_ohm_m2": 9.17, "resistivity_times_mean_free_path_along_worst_axis_1e-16_ohm_m2": 23.4}, "ground_state": {"method": "r²SCAN", "program": "dft", "energy_above_hull_meV_per_atom": 15, "magnetic_order": "none"}, "notes_on_the_results": {"notes": ["The plasma frequency is 2.67 eV in the ab plane and 4.69 along c, with a root mean square of 3.48. On their own k-mesh, these sums have 0.57 states per eV and atom at the Fermi level.", "The resistivity times λ is 23.4 × 10⁻¹⁶ Ω m² in the ab plane and 9.17 along c, with a harmonic mean of 15.4.", "The remaining notes are on the crystal's structure and ground state.", "Learned potentials relaxed some other structures of this formula and put them higher, and DFT didn't calculate them, so one may still be lower."]}, "run_times": {"this_property": ["r²SCAN single point with band energies (14 atoms, 224 k-points, bands at 54 k-points): 25 s on 4 vCPUs (AMD EPYC).", "r²SCAN single point with band energies, 9 runs (14 atoms, 224 k-points): from 11 s (bands at 320 k-points) to 36 s (bands at 878 k-points) on 16 vCPUs, summing to 3.4 min.", "BoltzTraP2, band interpolation and Boltzmann transport, 5 runs (14 atoms, 8 bands): from 3 s (270 irreducible k-points) to 26 s (1,755 irreducible k-points) on 4 vCPUs (AMD EPYC), summing to 45 s.", "Together these used 59 vCPU-minutes."]}}